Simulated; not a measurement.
{"formula": "SrMnSbF", "space_group": "P4/nmm", "property": "Bader charges", "method": {"name": "r²SCAN, with Bader's analysis of the density", "program": "our DFT code", "known_error": "In our tests on over 100 crystals, our DFT code's and VASP's mean charges of an element differed by 0.01 e in the median, and by about 0.3 e at most, in perchlorates, where our DFT code's match a calculation with all the electrons."}, "notes": ["A Bader charge is not an oxidation state: in a salt it's usually smaller, and in an alloy it also counts how the atoms share the space.", "Our own script averages the atoms' charges, and gives any maximum of the density on a bond between two like atoms of a non-metal or metalloid to those atoms.", "The values leave out spin–orbit coupling.", "The remaining notes are on the crystal's structure and ground state.", "r²SCAN can choose the wrong magnetic order, or give one to a crystal that really has none."], "caution": "The crystal's structure or ground state is in some doubt; see the notes after the results.", "structure": {"origin_choice": 2, "cell": {"a": 4.321, "c": 9.477}, "sites": [["Sr", "2c", 0.25, 0.25, 0.3638], ["Mn", "2a", 0.75, 0.25, 0], ["Sb", "2c", 0.25, 0.25, 0.8222], ["F", "2b", 0.75, 0.25, 0.5]], "relaxed_in": "r²SCAN", "starting_structure": "a calculated one from the Materials Project"}, "values": {"mean_charges_e": {"Sr": 1.61, "Mn": 0.65, "Sb": -1.38, "F": -0.88}, "mean_basin_volumes_Å3": {"Sr": 18.3, "Mn": 15.8, "Sb": 39.5, "F": 14.8}}, "ground_state": {"method": "r²SCAN", "program": "our DFT code", "energy_above_hull_meV_per_atom": 0, "magnetic_order": "antiferromagnetic"}, "notes_on_the_results": {"notes": ["The remaining notes are on the crystal's structure and ground state.", "Without a U, the gap in r²SCAN of a compound with moments on an open d shell can be several times too narrow."]}, "run_times": {"this_property": ["Our DFT code, r²SCAN single point with Bader charges (8 atoms, 216 k-points, spin-polarised): 22 s on 4 vCPUs (AMD EPYC)."]}}